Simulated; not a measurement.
{"formula": "Sr2GaTaO6", "space_group": "I4/m", "property": "point defect", "of": {"defect": "Ga vacancy"}, "method": {"name": "r²SCAN supercell at one k-point, searched from several starting structures in PBEsol, corrected for its size, and set against HSE06's band edges", "program": "VASP 6.6.1, with our DFT code for the band edges and the permittivity, and pydefect 0.10.1 for the correction", "known_error": "This sort of defect wasn't checked systematically, but donors' levels deeper than 0.1 eV were 0.4 eV from measured ones on average, and anion vacancies' 0.6 eV; formation energies were 0.5 eV off for Schottky and Frenkel pairs, nearly all in halides, and a like calculation of neutral oxygen vacancies was 0.8 eV off."}, "notes": ["Charges from +3 to −3 were calculated, in a supercell of 60 atoms whose images lie 9.6 Å apart. There, at one mean-value k-point, away from Γ, VASP relaxed 42 defect structures with PBEsol, and then, with r²SCAN, the best at each charge that the defect held. A relaxation stops, often at its first step in the second functional, once it is predicted to gain under 4 meV more in the first or 8 meV in the second, and that gain is counted. One that runs out of steps may have up to 50 meV left. The size correction (after Kumagai and Oba) uses a static permittivity of 25 to 27 by axis.", "Only the nearest neighbours are listed, so longer bonds may be left out. In such a compound of Ta, HSE06's gap may be too wide as well as too narrow, and the levels' depths err with it. The edges' error also passes into the formation energies of charged states, and of those with a shallow or localised carrier.", "The remaining notes are on the crystal's structure and ground state.", "In a wide-gap oxide of Ti, V, Nb, Ta, Mo or W, the gap in r²SCAN is typically 0 to 15% below the measured edge of absorption, by our tests.", "With spin–orbit coupling a gap in r²SCAN is usually too narrow, so it needn't be nearer the real one than the gap without."], "caution": "Some of these results are doubtful; see the notes after them.", "structure": {"cell": {"a": 5.561, "c": 7.927}, "sites": [["Sr", "4d", 0, 0.5, 0.25], ["Ga", "2a", 0, 0, 0], ["Ta", "2b", 0, 0, 0.5], ["O", "4e", 0, 0, 0.2503], ["O", "8h", 0.2222, 0.2777, 0]], "relaxed_in": "r²SCAN", "starting_structure": "a measured one from the Crystallography Open Database"}, "values": {"host_band_gap_eV": 5.66, "stable_charges": null, "transition_levels": [{"charges": "+3/+2", "above_valence_band_eV": null, "below_conduction_band_eV": null}, {"charges": "+2/+1", "above_valence_band_eV": null, "below_conduction_band_eV": null}, {"charges": "+1/-3", "above_valence_band_eV": 1.19, "below_conduction_band_eV": 4.48}], "formation_energy_with_fermi_level_at_valence_band_top_eV": {"+3": null, "+2": null, "+1": 4.36, "0": 5.71, "-1": 7.51, "-3": 9.11}, "formation_energy_with_fermi_level_in_mid_gap_eV": 0.61, "growth_for_these_energies": {"favours_the_defect": "most", "chemical_potentials_from_elements_at_0_K_eV": {"Ga": -4.29}, "in_equilibrium_with": ["O₂ gas at 1000 K and 1 bar", "solid Sr₄Ta₂O₉ from Alexandria"]}, "opposite_growth": {"chemical_potentials_from_elements_at_0_K_eV": {"Ga": 0.0}, "in_equilibrium_with": ["elemental Ga"], "adds_to_formation_energy_eV": 4.29}}, "ground_state": {"method": "r²SCAN", "program": "our DFT code", "energy_above_hull_meV_per_atom": 0, "magnetic_order": "none"}, "notes_on_the_results": {"notes": ["Aligned by the mean electrostatic potential, HSE06's valence-band top lies 0.76 eV below r²SCAN's, and its conduction-band bottom 0.32 eV above r²SCAN's, whose gap is 4.59 eV with the supercell's settings. These values leave out spin–orbit coupling, which narrows the ground state's gap by 0.11 eV. Unless it is said below, a deep level stays put while those edges move, so its depth changes by that edge's shift.", "The level (+2/+1) isn't settled: at a charge of +2, its electron might trap itself in so polar a crystal, and no distortion that would trap it was calculated. The charge of +1 may not be stable at all, since the state at a charge of +2 may lie lower. The level (+1/−3) takes more than one electron at once (negative U), and there the charge 0 lies 0.17 eV higher, −1 lies 0.78 eV higher and −2 lies 0.02 eV higher with its hole self-trapped (and its self-interaction taken out).", "At a charge of −3, its 6 nearest O (at first 1.98 Å away) move about 0.15 Å outwards. At a charge of +1, one O atom nearby moves 1.7 Å, and then has 2 O at 1.43 to 1.49 Å. At a charge of +3, one O atom nearby moves 1.9 Å, into the empty site, and then has 2 O at 1.41 to 1.51 Å, while one other O atom moves 1.4 Å, and 4 atoms have between them formed 3 O–O bonds of 1.41 to 1.51 Å.", "At a charge of −1 it or the atoms near it can rearrange, but the best such structure that was found misses being stable by 0.78 eV where it comes nearest: its 6 nearest O (at first 1.98 Å away) move by up to 0.2 Å outwards and 0.2 Å inwards, and two O have formed a bond of 1.51 Å.", "At a charge of +1 the defect can capture an electron from the conduction-band bottom, which frees 4.31 eV. Its luminescence isn't settled, since the defect has no clear centre, which the size correction needs for a change of charge with the atoms held, so these numbers are only for information. The atoms then move, by 6.8 amu^½ Å in mass-weighted distance, and give 3.47 eV to phonons, so the emission peaks at 0.83 eV. Of that relaxation, 0.54 eV is the correction for the cell's size, mostly for the ions' polarisation beyond it. The motion and its forces are only those within the cell. By the forces that set off that motion, the phonons' mean energy is 55 meV, and so the Huang–Rhys factor is 63. That makes the band 1.03 eV wide at half its height in the cold, and 1.16 eV at 300 K. The two states' parabolas cross 0.05 eV up, which is the classical barrier to capture without light. Any error in HSE06's gap passes into these energies. This capture is at the level (+1/0), 1.35 eV above the valence-band top and 4.31 eV below the conduction-band bottom. That isn't among the levels above, since the state at a charge of 0 misses being stable by 0.17 eV where it comes nearest. In that state, with one unpaired electron and 83% of the atoms' spin on two O, one O atom nearby moves 1.4 Å, and then has 1 O at 1.37 Å. Stiff modes rule the phonons' mean energy, so the Huang–Rhys factor is a lower bound. By these energies so much of what the capture frees goes to phonons that it would hardly give light, so its peak and width are only for information. The electron is taken from its band's edge, though by this method it first traps itself in this crystal, by 0.56 eV, which would lower the zero-phonon line by as much. In our tests in GaN, this method's emission peaks were 0.15 to 0.9 eV too low.", "At a charge of +3 at least one starting structure didn't settle, or rearranged the whole cell, and is left out. At a charge of −1 or above, the vacancy's holes can bond the anions around it in many ways. So further starting structures brought those anions together, or moved one towards the empty site. The most promising new structures, if any, were also relaxed in r²SCAN, and count where it finds them clearly lower. A still lower one isn't ruled out.", "Where this defect's charge is +3 or +1, an atom has left its site, or a carrier lies some way off, so the defect has no clear centre. The size correction's point charge is then put at whichever of several places, among the defect's parts, makes the correction largest. One point charge describes so extended a defect only roughly, so those energies and their levels are less sure.", "A state at a charge of +2 isn't counted, since this method can't put a further, loosely held hole on the same footing as the trapped first one.", "There is only a bound on the energy at a charge of +2, so the levels on either side aren't settled. With the Fermi level at the valence-band top, Ta on Ga's site and a distant vacancy of Ta together cost 4.6 eV less, so there this vacancy may turn into such a pair.", "These numbers aren't settled, and are only for information. The charges that came out stable are +3, +1 and −3.", "With the Fermi level at the valence-band top, the formation energy is 7.94 eV at a charge of −2. By these runs that charge is never stable.", "O₂ is taken as no richer than at 1000 K and 1 bar, and all else is at 0 K. With the Fermi level less than 2.63 eV below the conduction-band bottom its energy is below zero, so it would form until it had pushed the Fermi level back.", "Separate calculations, on this crystal or similar ones, suggest that, at a charge of +3 or +2, the vacancy may have a lower structure than this search found. So the values that this is estimated to change most aren't given, and others may be off by some tenths of an eV. The other values and notes are for the structures that were found, which may persist behind a barrier that wasn't calculated.", "At one or more charges, the potentials at the distant atoms, on which the correction for the supercell's size is aligned, disagree among themselves. So that correction is unusually uncertain there, and the values that it's likeliest to spoil aren't given."]}, "run_times": {"this_property": ["Our DFT code, HSE06 single point with band energies (10 atoms, 4×4×4 k-mesh, bands at 3 k-points): 24 s on 16 vCPUs (AMD EPYC).", "Our DFT code, r²SCAN single point with band energies (10 atoms, 6×6×6 k-mesh, bands at 4 k-points): 11 s on 4 vCPUs (AMD EPYC).", "Our DFT code, r²SCAN DFPT Γ-point phonons, permittivity and Born charges with their ground state (10 atoms, 4×4×4 k-mesh, further k-points of its own for the field's response): 21 s on 16 vCPUs (Intel Xeon).", "pydefect, finite-size charge corrections, 56 runs: 2 to 4 s each on 4 vCPUs, summing to 2.2 min.", "Its runs, timed or not, include those on the perfect crystal, and any on an element, but not those behind its hull of competing phases."]}}